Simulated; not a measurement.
{"formula": "GaCrGeO6", "space_group": "P4_2nm", "property": "magnetocrystalline anisotropy and orbital moments", "method": {"name": "r²SCAN with spin–orbit coupling, by second variation with a local stand-in for r²SCAN's exchange–correlation kernel in the spins' response", "program": "dft", "known_error": "On 20 ferromagnetic metals in our tests, given their measured structures and orders, it had the measured easy direction for 15 and the anisotropy constant within a factor of two for 10, but another order can reverse its sign."}, "notes": ["These values belong to the calculated collinear order, which may well not be the real one, and another order would have others.", "The finest k-mesh has 1,728 points, with 101 empty bands and a smearing of 0.1 eV.", "An element's sites are numbered as they come in the structure.", "The remaining notes are on the crystal's structure and ground state.", "r²SCAN+U can choose the wrong magnetic order, or give one to a crystal that really has none."], "caution": "The crystal's structure or ground state is in some doubt; see the notes after the results.", "values": {"anisotropy_constant_MJ_per_m3": null}, "structure": {"cell": {"a": 4.425, "c": 8.733}, "sites": [["Ga", "2a", 0, 0, 0], ["Cr", "2a", 0, 0, 0.3337], ["Ge", "2a", 0, 0, 0.667], ["O", "4c", 0.1889, 0.1889, 0.4978], ["O", "4c", 0.1996, 0.1996, 0.1717], ["O", "4c", 0.2031, 0.2031, 0.8274]], "relaxed_in": "r²SCAN+U (U = 1 eV on Cr)", "starting_structure": "a calculated one from the Alexandria database"}, "ground_state": {"method": "r²SCAN+U", "program": "dft", "energy_above_hull_meV_per_atom": 91, "magnetic_order": "ferromagnetic", "kind_of_order_is_decided_in_this_method": false}, "notes_on_the_results": {"notes": ["None of the figures below is given as a value, since it is an oxide or a halide that comes out as a metal, which is often false and then spoils the anisotropy.", "Spin–orbit coupling is added to the collinear state by second variation. In r²SCAN the spin moments within atomic spheres are Cr 1.09, O1 −0.06, O2 −0.05, O3 −0.06 μB. This calculation leaves out the U, so its moments and gap differ from the ground state's. The net spin moment gives μ₀M = 0.14 T.", "The easy axis comes out as c. Spins at right angles to it, along a, cost 0.0053 meV per magnetic atom more, so K = 0.0099 MJ/m³, to within about 0.0009 from the k-points and their smearing.", "Orbital moments within atomic spheres, in second variation, with the spins along c and then along a, and positive where parallel to the atom's spin: Cr −0.019 and −0.017 μB.", "The remaining notes are on the crystal's structure and ground state.", "The magnetic order is undecided, since the lowest states are too close to rank with confidence.", "The crystal comes out as a metal with its U, which suits insulators: a U favours moments, and an order of charges or orbitals that would open a gap can be missed."]}, "run_times": {"this_property": ["r²SCAN single point with force-theorem magnetic anisotropy, 2 runs (18 atoms, 216 k-points, spin-polarised): 51 s and 2.4 min (1,728-point k-mesh for the non-self-consistent bands) on 16 vCPUs (AMD EPYC).", "pymatgen, Ewald sums of magnetic dipoles: 1 s on 4 vCPUs (AMD EPYC).", "Together these used 52 vCPU-minutes."]}}